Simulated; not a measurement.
{"formula": "Ba3O2Br2", "space_group": "C2/m", "property": "refractive index and optical absorption", "method": {"name": "r²SCAN+rVV10 by independent particles, moved to HSE06's gap, without excitons, local fields, phonons or spin–orbit coupling", "program": "dft", "known_error": "In our tests on 54 crystals with direct gaps over 1.2 eV, it missed the refractive index measured below the gap by 3% on average, while Abbe numbers were about a quarter too high, and absorption near the edge was often only half the measured."}, "notes": ["The onsets share the error of HSE06's gap. In our tests on 150 semiconductors to which it gave 1 to 4 eV, HSE06 missed the measured gap by 0.3 eV on average, and was up to about 1 eV too narrow in ionic ones.", "The remaining notes are on the crystal's structure and ground state.", "The gap in r²SCAN+rVV10 is typically 20 to 30% too narrow, by our tests."], "caution": "Some of these results are doubtful; see the notes after them.", "structure": {"cell": {"a": 14.256, "b": 4.216, "c": 8.317, "beta": 124.09}, "sites": [["Ba", "2a", 0, 0, 0], ["Ba", "4i", 0.1902, 0, 0.7673], ["O", "4i", 0.1957, 0, 0.0761], ["Br", "4i", 0.4339, 0, 0.6491]], "relaxed_in": "r²SCAN+rVV10", "starting_structure": "a calculated one from the Alexandria database"}, "values": {"refractive_index_at_long_wavelengths": 1.82, "electronic_permittivity": 3.32, "refractive_index_at_589_nm": 1.86, "refractive_index_at_589_nm_by_polarisation": {"nearly perpendicular to the bc plane": 1.83, "along b": 1.87, "at 9° from c": 1.87}, "birefringence_at_long_wavelengths": 0.038, "birefringence_at_589_nm": 0.041, "abbe_number": 33, "onset_of_direct_absorption_at_1_per_μm_eV": 4.6, "onset_above_band_gap_eV": 0.82, "onset_of_direct_absorption_at_10_per_μm_eV": 5.61, "direct_absorption_at_589_nm_per_μm": 0, "efficiency_of_an_ideal_solar_cell_0.5_μm_thick_by_direct_absorption_percent": 0.0}, "ground_state": {"method": "r²SCAN+rVV10", "program": "dft", "energy_above_hull_meV_per_atom": 34, "magnetic_order": "none"}, "notes_on_the_results": {"notes": ["Every transition is moved up by 0.91 eV, which makes the least direct gap 4.05 eV, as in HSE06. The band gap in HSE06 is 3.78 eV, and without phonons nothing is absorbed between the two.", "The transition across r²SCAN+rVV10's least direct gap, at Γ, is weak: its Kane energy 2|p|²/m is 0.25 eV, as a mean over polarisations. The first transition at that point whose mean Kane energy is 1 eV or more lies 2.01 eV higher.", "Direct absorption that is under 1 per μm, but can still matter in a thick piece, begins at the least direct gap of 4.05 eV.", "Some polarisation reaches 1 per μm at 4.12 eV, but from 4.28 to 4.57 eV none does, and only at 4.68 eV do they all. The first polarisation lies at 28° from c and the last at 17° from a, 45° apart. In between, the strongest absorption falls back to 0.54 per μm, at 4.53 eV.", "Up to 11 eV, the mean ε₂, smoothed by 0.1 eV, has a peak of 5.4 at 8.2 eV.", "A weaker band lies below the main absorption, and the onset at 1 per μm may be either's."]}, "run_times": {"this_property": ["HSE06 single point with band energies (7 atoms, 54 k-points, bands at 5 k-points): 20 s on 16 vCPUs (Intel Xeon).", "r²SCAN+rVV10 single point with independent-particle optics (7 atoms, 96 k-points, 48-point k-mesh for the optics, 80 bands, k·p interpolation between the k-points): 52 s on 4 vCPUs (Intel Xeon).", "r²SCAN+rVV10 single point with independent-particle optics (7 atoms, 96 k-points, 1 k-point for the optics, 31 empty bands): 31 s on 4 vCPUs (Intel Xeon).", "Together these used 11 vCPU-minutes."]}}